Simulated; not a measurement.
{"material": "amorphous Ba₂Ta₂O₇ on GaN", "family": "amorphous insulators on GaN and silicon carbide", "design": {"channel": "GaN", "host": "Ba", "guest": "Ta", "share": 0.5, "nitrogen": 0}, "what": "one cell of amorphous Ba₂Ta₂O₇", "formula": "Ba18Ta18O63", "method": "Quenched from the melt with the learned potential PET-MAD, which also gave the vibrations, and relaxed with its cell in r²SCAN (our DFT code). The gap with vibrations is from one snapshot, so its difference from the gap at rest is noisy. A gap is at Γ. It passes over one filled level for every 20 anions, and up to as many empty ones that are spread over fewer than ten atoms. The optical permittivity is from r²SCAN in VASP.", "check_against_measurements": {"summary": "Barriers for holes were compared with 18 photoemission values from three groups, mostly of simple oxides on GaN. A change of insulator within one group's values was 0.63 eV off, against 1.03 eV for predicting no change, but among the metal oxides alone it was hardly better than predicting no change. Barriers for electrons failed the same check (1.6 eV off, no better than no change), and oxynitrides, the interface's own dipole and the other properties are unchecked.", "properties": {"barrier for holes": {"bar": "missed, with an error in a change of 0.63 eV, where 0.5 was allowed and predicting no change gives 1.03", "least_change_taken_as_resolved": "0.65 eV"}}, "failed": {"barrier for electrons": "an error in a change of 1.63 eV, against a bar of 0.50 and 1.60 for predicting no change"}}, "known_limit": "Against 12 measured cases on GaN and SiC, ten of this method's conduction edges were within about 0.8 eV, as often high as low. MgO's was about 3 eV too low, and that of an oxide of Al and Ti 1.5 eV too high. So a change in the barrier for electrons between insulators was no better than predicting none.", "caveats": ["By our own rule, a cell is partly crystallised if its cations' strongest Bragg peak is over half a perfect crystal's. Glassy ones have 0.15 to 0.4 of it, and some lie between.", "The hybrid's gaps of these glasses can miss those of real films by about 2 eV either way. Silica's is 9.9 eV against a measured 8.9 (Afanas'ev and Stesmans, 2000), and MgO's barriers on GaN are 2.3 eV for holes and 0.1 for electrons, against a measured 1.2 and 2.8 (Supardan and colleagues, 2019)."], "quench_ps": 13.8, "partly_crystallised": false, "density_g_cm3": 6.035, "optical_permittivity_zz": 3.175, "gap_ev": {"r2scan": 4.285, "hse06": 5.251, "dielectric_dependent_pbe0": 6.566, "dielectric_dependent_pbe0_with_vibrations": 6.437}, "cations": {"Ba": {"anions_around": 6.944, "median_bond_angstrom": 2.771}, "Ta": {"anions_around": 5.111, "median_bond_angstrom": 1.935}}, "largest_force_left_ev_angstrom": 0.059, "structure_from_learned_potential": {"lattice_angstrom": [[12.427, 0.0, 0.0], [0.0, 12.427, 0.0], [0.0, 0.0, 12.427]], "sites_fractional": [["Ba", 0.1768, 0.799, 0.4774], ["Ba", 0.607, 0.1455, 0.9412], ["Ba", 0.7719, 0.5878, 0.069], ["Ta", 0.7785, 0.5196, 0.5933], ["Ta", 0.2084, 0.2586, 0.2538], ["O", 0.6595, 0.1951, 0.4918], ["O", 0.8988, 0.4928, 0.4802], ["Ba", 0.5303, 0.9045, 0.4224], ["O", 0.0334, 0.5288, 0.2819], ["O", 0.8678, 0.5809, 0.6856], ["O", 0.3905, 0.9913, 0.1121], ["O", 0.6541, 0.9672, 0.8543], ["O", 0.8498, 0.243, 0.2212], ["Ba", 0.249, 0.0599, 0.9442], ["O", 0.9098, 0.7478, 0.4074], ["O", 0.1485, 0.4133, 0.4771], ["O", 0.2476, 0.1386, 0.1635], ["O", 0.6378, 0.9954, 0.0989], ["Ta", 0.3271, 0.8543, 0.1619], ["O", 0.2995, 0.5726, 0.6642], ["Ta", 0.6769, 0.6649, 0.3381], ["O", 0.4492, 0.5121, 0.8523], ["Ba", 0.7808, 0.9236, 0.6849], ["O", 0.196, 0.8889, 0.0819], ["Ta", 0.9243, 0.2338, 0.0911], ["O", 0.0788, 0.6208, 0.4548], ["Ta", 0.0771, 0.8648, 0.754], ["Ta", 0.3403, 0.457, 0.7436], ["O", 0.1788, 0.8631, 0.8785], ["O", 0.2866, 0.6031, 0.3929], ["O", 0.4003, 0.8084, 0.75], ["O", 0.8209, 0.5919, 0.2816], ["O", 0.7885, 0.3637, 0.6168], ["O", 0.619, 0.7791, 0.7379], ["O", 0.1458, 0.1505, 0.7758], ["Ta", 0.937, 0.6018, 0.3805], ["Ta", 0.5838, 0.4529, 0.7983], ["O", 0.146, 0.1934, 0.3692], ["O", 0.1902, 0.2744, 0.956], ["O", 0.9839, 0.9611, 0.6908], ["Ta", 0.0806, 0.8075, 0.0], ["O", 0.3628, 0.2517, 0.2841], ["O", 0.0712, 0.283, 0.1808], ["O", 0.6243, 0.5977, 0.214], ["Ba", 0.8373, 0.3297, 0.8428], ["Ba", 0.321, 0.6968, 0.8978], ["Ta", 0.3577, 0.9466, 0.6555], ["O", 0.369, 0.8472, 0.5376], ["Ba", 0.9655, 0.314, 0.3715], ["O", 0.8072, 0.1892, 0.0011], ["O", 0.6033, 0.3066, 0.8053], ["Ba", 0.4224, 0.587, 0.2424], ["O", 0.7249, 0.6122, 0.4825], ["O", 0.7179, 0.8066, 0.3218], ["O", 0.905, 0.179, 0.5133], ["O", 0.9785, 0.8411, 0.8845], ["O", 0.5062, 0.1972, 0.1138], ["Ta", 0.7773, 0.2139, 0.5791], ["Ta", 0.1708, 0.5131, 0.3741], ["Ta", 0.5365, 0.8872, 0.7952], ["O", 0.937, 0.37, 0.0207], ["O", 0.7611, 0.1424, 0.7062], ["O", 0.5278, 0.9539, 0.6459], ["O", 0.2789, 0.3181, 0.7062], ["O", 0.109, 0.6644, 0.9944], ["Ba", 0.1211, 0.4563, 0.0514], ["Ta", 0.8628, 0.8991, 0.3805], ["Ba", 0.8397, 0.9593, 0.0229], ["O", 0.2005, 0.9237, 0.6712], ["O", 0.4087, 0.0143, 0.7972], ["O", 0.3344, 0.0735, 0.5794], ["O", 0.0736, 0.7389, 0.6811], ["O", 0.0024, 0.9419, 0.4192], ["O", 0.9968, 0.103, 0.068], ["O", 0.6957, 0.7795, 0.057], ["O", 0.272, 0.8703, 0.2957], ["O", 0.6871, 0.4884, 0.9004], ["O", 0.6487, 0.5257, 0.6774], ["Ba", 0.0779, 0.0025, 0.2288], ["Ba", 0.1096, 0.1008, 0.5765], ["Ba", 0.0757, 0.5332, 0.6566], ["Ta", 0.412, 0.1283, 0.2], ["O", 0.0312, 0.3573, 0.7761], ["O", 0.4717, 0.4128, 0.6729], ["O", 0.7677, 0.9604, 0.4761], ["O", 0.2263, 0.422, 0.2554], ["O", 0.3245, 0.7116, 0.1126], ["O", 0.4917, 0.8431, 0.9516], ["Ba", 0.6953, 0.12, 0.2795], ["Ba", 0.4831, 0.6722, 0.6033], ["O", 0.2246, 0.4632, 0.8473], ["Ba", 0.481, 0.2009, 0.6325], ["O", 0.4928, 0.0666, 0.3071], ["Ta", 0.1616, 0.2934, 0.8126], ["Ta", 0.5766, 0.8624, 0.0773], ["O", 0.8528, 0.9786, 0.255], ["O", 0.9851, 0.8381, 0.1092], ["O", 0.5392, 0.6843, 0.3967], ["O", 0.4892, 0.8207, 0.1962]]}, "structure_after_r2scan": {"lattice_angstrom": [[12.455, -0.026, -0.32], [-0.026, 12.196, -0.495], [-0.32, -0.495, 12.231]], "sites_fractional": [["Ba", 0.1845, 0.7986, 0.4763], ["Ba", 0.5751, 0.1366, 0.9258], ["Ba", 0.775, 0.5752, 0.0765], ["Ta", 0.7778, 0.4847, 0.5932], ["Ta", 0.2017, 0.275, 0.2736], ["O", 0.6627, 0.1685, 0.4702], ["O", 0.9068, 0.5165, 0.5004], ["Ba", 0.5392, 0.9124, 0.4315], ["O", 0.0565, 0.5624, 0.2781], ["O", 0.8547, 0.5315, 0.7167], ["O", 0.3814, 0.9935, 0.1197], ["O", 0.6635, 0.9511, 0.8688], ["O", 0.8509, 0.2638, 0.2395], ["Ba", 0.2432, 0.0741, 0.9537], ["O", 0.9452, 0.7589, 0.4202], ["O", 0.1863, 0.3829, 0.4202], ["O", 0.2449, 0.1559, 0.1686], ["O", 0.6266, 0.9958, 0.1021], ["Ta", 0.318, 0.8558, 0.1626], ["O", 0.2798, 0.5762, 0.6621], ["Ta", 0.6832, 0.6524, 0.3548], ["O", 0.4392, 0.5045, 0.8396], ["Ba", 0.7971, 0.9134, 0.7102], ["O", 0.186, 0.8894, 0.0794], ["Ta", 0.9119, 0.248, 0.1031], ["O", 0.101, 0.5929, 0.4783], ["Ta", 0.0829, 0.8887, 0.7392], ["Ta", 0.3241, 0.4525, 0.7236], ["O", 0.1771, 0.8725, 0.8727], ["O", 0.3078, 0.6115, 0.3976], ["O", 0.4084, 0.7965, 0.7414], ["O", 0.8341, 0.5892, 0.2991], ["O", 0.7931, 0.3315, 0.5816], ["O", 0.631, 0.752, 0.7338], ["O", 0.1505, 0.1519, 0.7819], ["Ta", 0.9579, 0.6098, 0.3927], ["Ta", 0.5724, 0.4412, 0.7871], ["O", 0.141, 0.1801, 0.3643], ["O", 0.1933, 0.2914, 0.9641], ["O", 0.9905, 0.9872, 0.6822], ["Ta", 0.0708, 0.812, 0.9778], ["O", 0.3619, 0.2622, 0.3143], ["O", 0.0676, 0.3051, 0.1986], ["O", 0.6319, 0.5811, 0.2217], ["Ba", 0.8253, 0.3194, 0.8353], ["Ba", 0.3163, 0.6967, 0.8846], ["Ta", 0.3736, 0.9546, 0.6628], ["O", 0.3787, 0.8503, 0.5353], ["Ba", 0.9695, 0.3217, 0.4023], ["O", 0.7856, 0.1944, 0.0219], ["O", 0.5851, 0.2933, 0.7905], ["Ba", 0.4275, 0.5875, 0.2271], ["O", 0.7036, 0.5699, 0.48], ["O", 0.742, 0.798, 0.37], ["O", 0.9254, 0.1702, 0.509], ["O", 0.9738, 0.8643, 0.8631], ["O", 0.4982, 0.2029, 0.1275], ["Ta", 0.7885, 0.1579, 0.5589], ["Ta", 0.1908, 0.5204, 0.3648], ["Ta", 0.5487, 0.8604, 0.7945], ["O", 0.9212, 0.3812, 0.0322], ["O", 0.7768, 0.1343, 0.704], ["O", 0.5416, 0.9412, 0.6611], ["O", 0.2403, 0.3213, 0.6804], ["O", 0.0937, 0.6653, 0.9452], ["Ba", 0.114, 0.4722, 0.0564], ["Ta", 0.8719, 0.9095, 0.3981], ["Ba", 0.8263, 0.9619, 0.0302], ["O", 0.2127, 0.9307, 0.6661], ["O", 0.4155, 0.0077, 0.8155], ["O", 0.358, 0.0796, 0.5875], ["O", 0.0573, 0.7589, 0.6598], ["O", 0.0153, 0.9526, 0.4231], ["O", 0.9848, 0.1147, 0.0759], ["O", 0.6942, 0.7738, 0.0825], ["O", 0.2652, 0.8765, 0.2972], ["O", 0.6735, 0.4824, 0.8983], ["O", 0.643, 0.4914, 0.6647], ["Ba", 0.0736, 0.0071, 0.2321], ["Ba", 0.1268, 0.1109, 0.5709], ["Ba", 0.0578, 0.557, 0.6999], ["Ta", 0.4042, 0.1383, 0.2114], ["O", 0.0212, 0.3584, 0.7941], ["O", 0.4485, 0.4119, 0.6455], ["O", 0.7948, 0.9901, 0.5086], ["O", 0.2431, 0.4423, 0.2325], ["O", 0.313, 0.7084, 0.1053], ["O", 0.4993, 0.8201, 0.9484], ["Ba", 0.6844, 0.1473, 0.2535], ["Ba", 0.4708, 0.6515, 0.5824], ["O", 0.2251, 0.4655, 0.8441], ["Ba", 0.4611, 0.2322, 0.5143], ["O", 0.4874, 0.0807, 0.3217], ["Ta", 0.1566, 0.3026, 0.8173], ["Ta", 0.5727, 0.8553, 0.0848], ["O", 0.8456, 0.9763, 0.2717], ["O", 0.9769, 0.8309, 0.089], ["O", 0.5453, 0.6952, 0.3943], ["O", 0.4821, 0.8217, 0.1991]]}, "run_times": ["r²SCAN and HSE06 on the channel's crystal in our DFT code (4 atoms): 11 s on 16 vCPUs (Intel Xeon).", "melt, quench and vibrations of the glass with PET-MAD, 6 runs (99 atoms): 1,516 to 2,154 s each on 4 vCPUs (AMD EPYC).", "r²SCAN relaxation of the glass in our DFT code, 6 runs (99 atoms): 281 to 821 s each on 16 vCPUs (AMD EPYC, Intel Xeon).", "levels of the glass in our DFT code, once with HSE06 and twice with dielectric-dependent PBE0, 6 runs (99 atoms): 267 to 786 s each on 16 vCPUs (AMD EPYC, Intel Xeon).", "melt and quench of the insulator on the channel with PET-MAD, 10 runs (276 atoms): 666 to 1,344 s each on 16 vCPUs (AMD EPYC, Intel Xeon).", "r²SCAN relaxation of the stack in our DFT code, 10 runs (366 atoms): 600 to 1,036 s each on 16 vCPUs (AMD EPYC, Intel Xeon)."]}